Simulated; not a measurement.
{"formula": "Na3VO4·3H2O", "space_group": "R3", "property": "large polarons", "method": {"name": "r²SCAN, by Fröhlich's model and Feynman's solution of it, from the band masses, the Born charges and the vibrations at Γ", "program": "dft", "known_error": "In our tests on six simple semiconductors and halides, the electrons' coupling lay within 20% of the value that follows from measurements in five (listed by Devreese, arXiv:cond-mat/0004497) and was half of it in CuCl (whose measured phonon we took from memory), and holes, edges of d or f bands and compounds of Pb, Bi or Po weren't tested."}, "notes": ["Masses are in electron masses, at the polar phonons' energy from each band edge, and α is the Fröhlich coupling. The model leaves out short-range forces, which can trap a carrier whatever its α.", "Here k is in the reciprocal vectors of the cell that is given.", "The remaining notes are on the crystal's structure and ground state.", "In a chromate or an alkali metal's vanadate, the gap in r²SCAN can be too wide, as four were by 15 to 23% in our tests."], "caution": "Some of these results are doubtful; see the notes after them.", "structure": {"cell": {"a": 8.438, "c": 7.711}, "sites": [["Na", "9b", 0.0188, 0.2317, 0], ["V", "3a", 0, 0, 0.5888], ["O", "3a", 0, 0, 0.8089], ["O", "9b", 0.0831, 0.2171, 0.5048], ["O", "9b", 0.1243, 0.6891, 0.8624], ["H", "9b", 0.0145, 0.6748, 0.1863], ["H", "9b", 0.0371, 0.8336, 0.3049]], "relaxed_in": "r²SCAN", "starting_structure": "a calculated one from the Materials Project"}, "values": {"electron_frohlich_coupling": 9.71, "electron_polaron_binding_meV": null, "electron_polaron_mass_m_e": null, "hole_frohlich_coupling": 12.5, "hole_polaron_binding_meV": null, "hole_polaron_mass_m_e": null, "mean_longitudinal_polar_phonon_meV": 59}, "ground_state": {"method": "r²SCAN", "program": "dft", "energy_above_hull_meV_per_atom": 0, "magnetic_order": "none"}, "notes_on_the_results": {"notes": ["ε∞ is 2.64 and ε₀ is 6.69, and 1/ε∞ − 1/ε₀, as a mean over directions, is 0.229. The longitudinal polar modes that screen most lie between 22 and 125 meV. One mean stands for them only roughly.", "Electrons, at a point near k = (0, 1, 0.42): the conductivity mass is 6.7, and α uses ⟨√m⟩² = 6.6, over 2 bands. Summed over the polar modes, α is 9.71, and with a mean phonon of 59 meV the length √(ħ/2mω) is 3.1 Å. The polaron is bound by 762 meV, and its mass is 680. The bands' mixing, which is left out, would make the polaron heavier. The polaron's binding and mass count as no value, since so strongly coupled a carrier may well trap itself and hop, which a large polaron's model doesn't describe.", "Holes, at the zone-boundary point k = (0.5, 0.5, 0): the conductivity mass is 8.0, and α uses ⟨√m⟩² = 11. Summed over the polar modes, α is 12.47, and with a mean phonon of 59 meV the length √(ħ/2mω) is 2.4 Å. The polaron is bound by 1150 meV, and its mass is 6600. With the band's anisotropy, the coupling is taken to add to the polaron's mass as α = 15.13 would in a round band. By direction and band, the masses run from about 4.3 to 31 or more, so one mass stands for them only roughly. The polaron's binding and mass count as no value, since so strongly coupled a carrier may well trap itself and hop, which a large polaron's model doesn't describe."]}, "run_times": {"this_property": ["r²SCAN DFPT Γ-point phonons, permittivity and Born charges with their ground state (17 atoms, 4×4×4 k-mesh, further k-points of its own for the field's response): 22 s on 16 vCPUs (AMD EPYC).", "r²SCAN single point with band energies, 2 runs (17 atoms, 4×4×4 k-mesh): 8 s (bands at 134 k-points) and 10 s (bands at 189 k-points) on 16 vCPUs (AMD EPYC).", "r²SCAN single point with band energies (17 atoms, 4×4×4 k-mesh, bands at 1 k-point): 10 s on 4 vCPUs (AMD EPYC).", "Together these used 11 vCPU-minutes."]}}